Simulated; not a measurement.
{"formula": "Ti3CrC2As2", "space_group": "P3m1", "property": "altermagnetism and spin splitting", "method": {"name": "r²SCAN", "program": "dft", "known_error": "Its classing of a given order agreed with a second analysis for all 137 antiferromagnets in our tests, so it is as sure as the calculated order and structure."}, "notes": ["The remaining notes are on the crystal's structure and ground state.", "r²SCAN puts the magnetic metals Cr, Fe and Co too low in energy beside many of their compounds, so one that has been made can seem unstable, most of all where that element is among its competing phases.", "A non-collinear magnetic order, of which none was calculated, may be lower.", "r²SCAN can give a metal moments that are too large, or that the real one lacks, and can choose the wrong order."], "caution": "The crystal's structure or ground state is in some doubt; see the notes after the results.", "values": {"is_altermagnet": false, "largest_spin_moment_within_a_sphere_μB": 1.98}, "structure": {"cell": {"a": 3.203, "c": 11.626}, "sites": [["Ti", "1a", 0, 0, 0], ["Ti", "1a", 0, 0, 0.3146], ["Ti", "1b", "1/3", "2/3", 0.5097], ["Cr", "1b", "1/3", "2/3", 0.8154], ["C", "1c", "2/3", "1/3", 0.4124], ["C", "1c", "2/3", "1/3", 0.9072], ["As", "1a", 0, 0, 0.6709], ["As", "1b", "1/3", "2/3", 0.1571]], "relaxed_in": "r²SCAN", "starting_structure": "a calculated one from the Open Quantum Materials Database"}, "ground_state": {"method": "r²SCAN", "program": "dft", "energy_above_hull_meV_per_atom": 66, "magnetic_order": "antiferromagnetic"}, "notes_on_the_results": {"notes": ["In the calculated order, spins are opposed in 2/3 of the Cr–Cr pairs at 3.20 Å. The real crystal's pattern can be another.", "It isn't an altermagnet, since a translation takes one spin's atoms to the other's, which makes the two spins' bands the same at every k-point. None of the orders that were searched is one.", "The remaining notes are on the crystal's structure and ground state.", "In its magnetic order, a distortion shifts atoms by up to 0.06 Å, which is averaged out in the structure that is given."]}}